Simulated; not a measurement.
{"formula": "Rb2LiLa(BO3)2", "space_group": "P2_1/c", "property": "Bader charges", "method": {"name": "r²SCAN, with Bader's analysis of the density", "program": "our DFT code", "known_error": "In our tests on over 100 crystals, our DFT code's and VASP's mean charges of an element differed by 0.01 e in the median, and by about 0.3 e at most, in perchlorates, where our DFT code's match a calculation with all the electrons."}, "notes": ["A Bader charge is not an oxidation state: in a salt it's usually smaller, and in an alloy it also counts how the atoms share the space.", "Our own script averages the atoms' charges, and gives any maximum of the density on a bond between two like atoms of a non-metal or metalloid to those atoms.", "The remaining notes are on the crystal's structure and ground state.", "The gap in r²SCAN is typically 20 to 30% too narrow, by our tests."], "values": {"mean_charges_e": {"Rb": 0.87, "Li": 0.89, "La": 2.19, "B": 2.38, "O": -1.6}, "mean_basin_volumes_Å3": {"Rb": 25.3, "Li": 2.9, "La": 18.5, "B": 1.7, "O": 17.4}}, "structure": {"cell": {"a": 7.233, "b": 9.775, "c": 10.201, "beta": 90.81}, "sites": [["Rb", "4e", 0.18, 0.0774, 0.0808], ["Rb", "4e", 0.2548, 0.0895, 0.4569], ["Li", "4e", 0.0583, 0.1544, 0.756], ["La", "4e", 0.3562, 0.7336, 0.2601], ["B", "4e", 0.1765, 0.7279, 0.0048], ["B", "4e", 0.3458, 0.0659, 0.7695], ["O", "4e", 0.087, 0.6817, 0.8939], ["O", "4e", 0.0873, 0.7172, 0.61], ["O", "4e", 0.1956, 0.5152, 0.2981], ["O", "4e", 0.3177, 0.2044, 0.7473], ["O", "4e", 0.3693, 0.7196, 0.0097], ["O", "4e", 0.4805, 0.5093, 0.7423]], "relaxed_in": "r²SCAN", "starting_structure": "a measured one from the Crystallography Open Database"}, "ground_state": {"method": "r²SCAN", "program": "our DFT code", "energy_above_hull_meV_per_atom": 0, "magnetic_order": "none"}, "run_times": {"this_property": ["Our DFT code, r²SCAN single point with Bader charges (48 atoms, 54 k-points): 35 s on 16 vCPUs (AMD EPYC)."]}}